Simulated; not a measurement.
{"property": "binding of a point defect to a dislocation", "host": "AlN", "host_structure": "wurtzite", "dislocation": "threading screw (c-type) dislocation", "burgers_vector": "[0001], 4.98 Å long", "line": "[0001]", "form": "a bonding from a further search", "defect": "Al vacancy", "series": ["Substitutes for Al, and its vacancy, at the threading screw (c-type) dislocation in AlN, by defect", "Al vacancy at the dislocations of AlN, by dislocation"], "definition": "The defect's energy in the perfect crystal less that at its best place found at the core, each over the same cell without it, so that a positive value means attraction. The defect is defined by the atoms added and removed, and may take any shape. The main value has the Fermi level at the middle of each method's own gap, and on each side the charge that HSE06 makes stable there, among those found. The cores' own bands keep their filling.", "cell": "A periodic cell of 672 atoms, 10.0 Å long along the line, has two straight dislocations of opposite sign. Each lies 19 Å from the nearest other, and the cell was strained to cancel its mean stress, except along the line. One dislocation takes the defect.", "method": "Plane-wave PAW DFT in our DFT code, at 0 K, with no vibrations or spin–orbit coupling. Every run has a cutoff of 330 eV (the middle of its fade, and below the program's default for many elements) and Gaussian smearing of 0.01 eV. r²SCAN relaxed the structures, at its own lattice. The values in HSE06 and a dielectric-dependent r²SCAN hybrid (23.6% exact exchange, which is 1/ε∞ in r²SCAN) are single points on those. Each supercell's energy follows our DFT code's search for lower electronic states, magnetic ones included. The reference is a perfect supercell of 672 atoms with the same length along the line. Forces are under 0.02 eV/Å, at the k-point (¼, ¼, ¼). Charged cells have Kumagai and Oba's correction, with r²SCAN's static permittivity (a mean of 8.2), and the two cells are aligned by the potential at the atoms farthest from the cores. A charge counts only where our own test finds its carriers bound to the defect, and not spread through the cell or along a core. A carrier that only a hybrid's own relaxation would trap is missed.", "search": "At the core the learned potential PET-MAD made 62 relaxations, from unlike sites and from random leaps. At each charge of the main search another learned potential relaxed 42 starts. In 160 more in all, a neighbour had filled the vacancy. DFT relaxed 46 structures: the lowest of those and some sites picked for their strain or bonding, and at other charges its own lowest and some with a bond opened. The perfect crystal was searched likewise, with 12 in DFT.", "known_errors": "This kind of calculation missed its small check against measurements. In Si, r²SCAN binds neutral O 44% and neutral B 90% more strongly than measured, and neutral Au 53% more weakly, though measurements average over sites. A weaker check of sites, mostly against images of nitride alloys, passed with 9 of 10: in eight cases in GaN, AlN and diamond (four from one experiment) r²SCAN puts the solute on the observed side of the core, as its size alone would, and in GaN it picks the dislocation that gathers more Al, but not the one that gathers more Mg. Binding energies in other hosts, and the charge levels, are unchecked. In 15 repeats, a cell with 1.8 times the atoms changed r²SCAN's binding by 0.025 eV (3%) on average, and by up to 0.08 eV (20%) for a charged dopant in GaAs. In 5, a longer line changed it by 0.016 eV (1%) on average. In 29 random cases, two searches from different seeds, one twice as wide and neither with exchanges of atoms, gave main values within 0.05 eV in 25. For a vacancy and an interstitial in SiC they differed by 0.6 and 0.7 eV (19 and 66%). In 6 cases the energy at some charge differed by over 0.1 eV, so the other charges and the levels are less sure. On 67 bindings in 14 semiconductors, r²SCAN in VASP differed by 0.024 eV (2%) on average, and at most by 0.18 eV (43%), for Cu in InP. That leaves out five in which VASP ended in another spin state, and those in which it gave no value. In 58 tests of r²SCAN, PBEsol and RPBE on small cells, these settings gave forces within 0.5% of those at 600 eV with the default cores.", "doubts": ["Some of these results are doubtful; see the notes after them."], "charge": {"at_the_core": 1, "in_the_perfect_crystal": -2}, "binding_energy_eV": {"r²SCAN": 5.78, "HSE06": 6.86, "dielectric-dependent r²SCAN hybrid": 6.19}, "agreement": "All find attraction. They span 1.08 eV, or 17% of their mean size.", "by_charge": {"+3": {"r²SCAN at the core": "3 N + 1 Al at 0.67–2.00 Å from the defect's middle, 0.0 μB, but not stable while the clean core is neutral, so the core itself may hold these carriers", "r²SCAN in the perfect crystal": "1 N + 3 Al at 2.02–2.40 Å from the defect's middle, 0.0 μB"}, "+2": {"r²SCAN at the core": "1 Al + 3 N at 1.34–1.83 Å from the defect's middle, 1.0 μB, but not stable while the clean core is neutral, so the core itself may hold these carriers", "r²SCAN in the perfect crystal": "3 Al + 1 N at 2.01–2.06 Å from the defect's middle, 1.0 μB, and metastable, as freeing carriers to a band gains 0.62 eV"}, "+1": {"r²SCAN at the core": "3 N + 1 Al at 1.38–1.85 Å from the defect's middle, 0.0 μB", "r²SCAN in the perfect crystal": "4 N at 2.14–2.15 Å from the defect's middle, 0.0 μB", "binding_eV": {"r²SCAN": 9.38, "HSE06": 9.82}}, "0": {"r²SCAN at the core": "1 Al + 1 N at 0.97–1.26 Å from the defect's middle, 1.0 μB", "r²SCAN in the perfect crystal": "4 N at 2.07–2.10 Å from the defect's middle, 3.0 μB", "binding_eV": {"r²SCAN": 7.06}}, "−1": {"r²SCAN at the core": "3 N at 1.46–1.80 Å from the defect's middle, 0.0 μB", "r²SCAN in the perfect crystal": "4 N at 2.07–2.12 Å from the defect's middle, 2.0 μB", "binding_eV": {"r²SCAN": 6.58, "HSE06": 6.93}}, "−2": {"r²SCAN at the core": "3 N at 1.60–1.89 Å from the defect's middle, 1.0 μB", "r²SCAN in the perfect crystal": "4 N at 2.10 Å from the defect's middle, 1.0 μB", "binding_eV": {"r²SCAN": 4.75}}, "−3": {"r²SCAN at the core": "3 N + 1 Al at 1.82–2.24 Å from the defect's middle, 0.0 μB", "r²SCAN in the perfect crystal": "4 N at 2.14–2.17 Å from the defect's middle, 0.0 μB", "binding_eV": {"r²SCAN": 3.95, "HSE06": 3.94}}}, "charge_levels": {"about": "Transitions between the charges that count, in eV above the perfect crystal's valence edge, so with no shallow, hydrogen-like ones. HSE06 has only the charges that r²SCAN makes stable in or near its gap, at the core or in the crystal. The core's are given only within the window in which the clean core stays neutral, as judged by the clean array's bands and by opening or forming a bond to trap two carriers, with like trials of one. Here it's narrowed by a deeper trap, which separate runs found by relaxing a guest's charged form without the guest.", "r²SCAN": {"crystal's_gap": 4.91, "in_the_perfect_crystal": {"+3/+1": 0.05, "+1/0": 0.36, "0/−1": 1.51, "−1/−2": 1.9, "−2/−3": 2.48}, "window": [1.14, 3.24], "at_the_core": {"+1/−1": 2.33}, "binding_eV_with_the_Fermi_level_at_the_window's_ends": [8.6, 4.48]}, "HSE06": {"crystal's_gap": 5.59, "in_the_perfect_crystal": {"+3/+1": 0.89, "+1/0": 1.02, "0/−1": 2.05, "−1/−2": 2.35, "−2/−3": 2.93}, "window": [1.78, 3.77], "at_the_core": {"+1/−1": 2.98}, "binding_eV_with_the_Fermi_level_at_the_window's_ends": [9.07, 4.68]}}, "by_place": {"about": "r²SCAN's binding at each unlike place that it relaxed, with the charge −3 there and in the perfect crystal. It leaves out 3 where the defect didn't hold that charge or the other dislocation changed, which may be lower.", "columns": ["x from the core's middle (Å)", "y", "the clean site's volume (% over the crystal's)", "nearest atoms", "binding (eV)"], "rows": [[3.2, -0.9, -2.8, "3 N + 1 Al at 1.82–2.24 Å from the defect's middle", 3.95], [-3.0, -0.9, 4.7, "3 N + 2 Al at 2.04–2.51 Å from the defect's middle", 3.88], [-3.0, -0.8, 4.7, "1 Al + 1 N at 1.55–1.76 Å from the defect's middle", 3.73], [0.4, -0.7, 11.7, "3 N at 1.65–2.09 Å from the defect's middle", 3.59], [9.3, 9.9, 0.1, "4 N at 2.14–2.17 Å from the defect's middle", 0.04, "between the dislocations"]]}, "structures_in_r²SCAN": {"about": "Of the main states. Atoms are given in Å from the middle of the defect, with z along the line, and at the core y normal to {1-100}. The crystal's nearest neighbours are 1.89 Å apart.", "clean_core": {"period_ang": 9.96, "in_9.96_ang_of_line": {"rings_of_3_4_5_or_7_atoms": {"4": 4}, "atoms_without_their_four_usual_neighbours": {"Al bonded to 3 N": 4, "N bonded to 3 Al": 4}}, "shortest_and_longest_bonds_ang": {"Al–N": [1.75, 2.12]}, "least_and_greatest_bond_angle_deg": [82, 162]}, "at_the_core": {"ang_from_the_core's_middle": 0.5, "clean_site's_Voronoi_volume_percent_over_the_crystal's": 11.7, "clean_site's_neighbours": {"N": 3}, "electron's_potential_energy_at_the_clean_site_over_the_far_atoms'_eV": -0.26, "nearest_atoms": "3 N + 1 Al at 1.38–1.85 Å from the defect's middle", "ang_off_its_site": 0.35, "host_atoms_that_moved_over_0.3_bonds": 6, "moment_added_to_the_cell_muB": 0.0, "charge_correction_eV": 0.06, "atoms": ["N -0.34 1.07 0.81", "Al -0.24 0.98 -1.10", "N -0.27 -0.26 1.54", "N 1.13 -1.18 -0.87", "Al -1.79 -1.34 0.93", "Al 1.23 2.14 1.00", "Al 1.33 -1.41 1.91", "Al 2.77 -0.47 0.00", "N -1.79 2.07 -1.21", "N 2.74 1.39 -0.08", "N 1.09 2.11 -2.07", "N -1.61 -1.28 -2.45", "Al 1.09 -1.42 -2.70", "N -3.28 -0.63 -0.26", "Al 1.16 -3.10 -0.65", "Al -1.86 2.16 1.83"]}, "in_the_perfect_crystal": {"nearest_atoms": "4 N at 2.10 Å from the defect's middle", "ang_off_its_site": 0.0, "host_atoms_that_moved_over_0.3_bonds": 0, "moment_added_to_the_cell_muB": 1.0, "charge_correction_eV": 0.26, "atoms": ["N 0.00 0.00 2.10", "N 1.73 -1.00 -0.64", "N -1.73 -1.00 -0.64", "N 0.00 2.00 -0.64", "Al 1.54 -0.89 -2.44", "Al -1.54 -0.89 -2.44", "Al 0.00 1.77 -2.44", "Al 1.58 -0.91 2.43", "Al -1.58 -0.91 2.43", "Al 0.00 1.83 2.43", "Al -1.55 -2.67 -0.03", "Al 1.55 -2.67 -0.03", "Al 3.09 -0.01 -0.03", "Al -3.09 -0.01 -0.03", "Al 1.54 2.68 -0.03", "Al -1.54 2.68 -0.03", "N 0.00 0.00 -3.11"]}}, "notes_on_the_results": {"doubts": ["Atoms over two bonds from the defect moved by up to 1.1 Å, so the core has shifted or been rebuilt, and the value holds for one defect in each 10 Å of line."]}, "run_times": ["r²SCAN relaxation of the host alone in the dipole's cell, with a search for lower electronic states, in our DFT code (672 atoms): 553 s on 16 vCPUs (AMD EPYC).", "a search of a defect's sites and shapes, with the learned potential PET-MAD, 2 runs (672 atoms): 187 to 292 s each on 16 vCPUs (AMD EPYC).", "r²SCAN relaxation of the defect in the dipole's cell, with a search for lower electronic states, in our DFT code, 28 runs (671 atoms): 622 to 4,176 s each on 16 vCPUs (AMD EPYC, Intel Xeon).", "relaxations with a learned potential, and not DFT, 25 runs (671 atoms): 5 to 28 s each on one shared H100.", "r²SCAN relaxation of the defect in the dipole's cell, with a search for lower electronic states, in our DFT code, 18 runs (671 atoms): 24 to 79 s each on one H100.", "HSE06 single point of the defect in the dipole's cell, with a search for lower electronic states, in our DFT code, 5 runs (671 atoms): 38 to 50 s each on one H100.", "HSE06 single point of the host alone in the dipole's cell, with a search for lower electronic states, in our DFT code (672 atoms): 37 s on one H200.", "r²SCAN relaxation of carriers that the clean core traps, in the dipole's cell, with a search for lower electronic states, in our DFT code, 11 runs (672 atoms): 645 to 8,561 s each on 16 vCPUs (AMD EPYC, Intel Xeon).", "r²SCAN relaxation of the host after the guest has left, in the dipole's cell, with a search for lower electronic states, in our DFT code, 3 runs (672 atoms): 529 to 1,340 s each on 16 vCPUs (AMD EPYC, Intel Xeon).", "HSE06 single point of carriers that the clean core traps, in the dipole's cell, with a search for lower electronic states, in our DFT code, 4 runs (672 atoms): 1,423 to 1,816 s each on 32 vCPUs (AMD EPYC 9755, Intel Xeon).", "r²SCAN relaxation of the host after the guest has left, in the dipole's cell, with a search for lower electronic states, in our DFT code (672 atoms): 24 s on one H100.", "dielectric-dependent r²SCAN hybrid single point of the defect in the dipole's cell, with a search for lower electronic states, in our DFT code (671 atoms): 55 s on one H100.", "dielectric-dependent r²SCAN hybrid single point of the host alone in the dipole's cell, with a search for lower electronic states, in our DFT code (672 atoms): 53 s on one H200.", "r²SCAN relaxation of the host alone in the perfect supercell, with a search for lower electronic states, in our DFT code (672 atoms): 371 s on 16 vCPUs (AMD EPYC).", "r²SCAN relaxation of the defect in the perfect supercell, with a search for lower electronic states, in our DFT code, 5 runs (671 atoms): 831 to 8,396 s each on 16 vCPUs (AMD EPYC, Intel Xeon).", "r²SCAN relaxation of the defect in the perfect supercell, with a search for lower electronic states, in our DFT code, 7 runs (671 atoms): 23 to 134 s each on one H100.", "HSE06 single point of the defect in the perfect supercell, with a search for lower electronic states, in our DFT code, 6 runs (671 atoms): 39 to 67 s each on one H100.", "HSE06 single point of the host alone in the perfect supercell, with a search for lower electronic states, in our DFT code (672 atoms): 45 s on one H200.", "dielectric-dependent r²SCAN hybrid single point of the defect in the perfect supercell, with a search for lower electronic states, in our DFT code (671 atoms): 60 s on one H100.", "dielectric-dependent r²SCAN hybrid single point of the host alone in the perfect supercell, with a search for lower electronic states, in our DFT code (672 atoms): 54 s on one H200."]}